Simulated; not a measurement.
{"formula": "Pd7GaP2Te2", "space_group": "I4/mmm", "property": "electric field gradients and quadrupole couplings", "method": {"name": "r²SCAN", "program": "dft", "known_error": "In our tests on 74 crystals, 83 quadrupole couplings of various elements lay typically 10% from the measured ones, and within 25% four times in five, though small ones can be far off."}, "notes": ["Spin–orbit coupling is left out, which can move the gradients at and beside Te. In our tests it moved some heavy elements' by next to nothing, and Bi's in Bi₂Se₃ by over half."], "caution": "Some of these results are doubtful; see the notes after them.", "values": {"sites": null}, "structure": {"cell": {"a": 3.908, "c": 28.366}, "sites": [["Pd", "2a", 0, 0, 0], ["Pd", "4e", 0, 0, 0.1971], ["Pd", "8g", 0, 0.5, 0.0704], ["Ga", "2b", 0, 0, 0.5], ["P", "4e", 0, 0, 0.1156], ["Te", "4e", 0, 0, 0.2932]], "relaxed_in": "r²SCAN", "starting_structure": "a calculated one from the Alexandria database"}, "ground_state": {"method": "r²SCAN", "program": "dft", "energy_above_hull_meV_per_atom": 48, "magnetic_order": "none"}, "notes_on_the_results": {"notes": ["The gradients are for atoms at rest. Vzz is the tensor's principal value of largest size, in 10²¹ V/m², and η its asymmetry. C_Q is the size of eQVzz/h, for ⁶⁹Ga, which has spin 3/2 and Q = +171 mb (Stone, IAEA, INDC(NDS)-0833, 2021). A site's number counts its element's sites in the structure's order. None is given as a value, since a gradient at Ga didn't settle.", "The gradient at Ga didn't settle, since its Vzz of about −0.33 changes by 0.12 on a coarser mesh of k-points.", "Vzz at other sites: Pd1 −6.79, Pd2 −4.69, Pd3 −2.55 (with η = 0.90, so of unsure sign), P −3.60, Te −19.1. Vzz at Pd is unsure, since it's what is left of large parts that cancel, on which our codes have disagreed.", "At another element's site that isn't called unsure, a coarser mesh of k-points may change the gradient by up to a quarter, or by 0.04 × 10²¹ V/m² where it is small."]}, "run_times": {"this_property": ["r²SCAN single point with electric field gradients (12 atoms, 1,024 k-points): 19 s on 16 vCPUs (Intel Xeon).", "r²SCAN single point with electric field gradients (12 atoms, 400 k-points): 19 s on 4 vCPUs (AMD EPYC).", "Together these used 6.3 vCPU-minutes."]}}